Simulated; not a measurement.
{"formula": "K2Sc2NpS6", "space_group": "C2/m", "property": "relaxed structure and formation energy", "method": {"name": "r²SCAN+rVV10", "program": "dft", "known_error": "On compounds of Pa to Cm in our tests, with or without rVV10, it missed over 50 measured formation enthalpies by 0.07 to 0.08 eV per atom and 147 volumes by 2.2% on average."}, "notes": ["A learned potential took the relaxation's first steps, and DFT finished it. No distortion of lower symmetry was looked for, except any that an order of spins or orbitals brings, so the crystal may be unstable against one.", "The values with spin–orbit coupling rest on a further run, with no atom moved and the spins started along c. All the others leave it out. With Pa to Cm we haven't tested the coupling's effect on the formation energy against measurement, and it can differ much between functionals and between programs.", "The hull is built from a list of measured and predicted phases of these elements, in the same method. Most of those were relaxed by a learned potential and then loosely by DFT, which in a few left the potential's cell as it was.", "In our tests the cohesive energies of 22 transition metals missed by 0.4 eV per atom on average, and a compound carries its elements' errors in proportion.", "In our tests the cohesive energies of Th to Cm missed by up to 1 eV per atom.", "A label such as S1 counts that element's sites, in the structure's order.", "The formation energy is relative to bcc K, hcp Sc (ferromagnetic in r²SCAN+rVV10, unlike the real metal; the moments lower that metal by about 40 meV per Sc atom), α-Np and orthorhombic S₈.", "Our list of phases has no other structure of this formula, so none was compared.", "A partly filled 5f shell has several states in r²SCAN, and a calculation can end in one that is up to 0.1 eV per atom above the lowest, with another gap and another ranking of the magnetic orders.", "The moments on neptunium are the spins alone, without the orbital moment, which opposes the spin and is usually as large or larger. The real moments on neptunium, and their order, may be quite different, or they may vanish.", "Neptunium has no stable isotope, so this crystal is radioactive.", "With spin–orbit coupling a gap in r²SCAN+rVV10 is usually too narrow, so it needn't be nearer the real one than the gap without.", "r²SCAN+rVV10 can choose the wrong magnetic order, or give one to a crystal that really has none."], "values": {"formation_energy_eV_per_atom": -1.999, "energy_above_hull_meV_per_atom": 3, "cohesive_energy_eV_per_atom": 5.06, "band_gap_eV": 1.43, "gap_is_direct": false, "least_direct_gap_eV": 1.46, "density_g_per_cm3": 3.52, "volume_Å3_per_atom": 25.65, "magnetic_order": "antiferromagnetic", "kind_of_order_is_decided_in_this_method": true, "net_moment_μB_per_formula_unit": 0.0, "formation_energy_with_spin_orbit_eV_per_atom": -1.997, "band_gap_with_spin_orbit_eV": 1.28, "dimensions_of_bonding": 3, "is_polar": false, "nearest_neighbours_Å": {"Sc–S": 2.6, "Np–S": 2.68, "K–S": 3.13}, "neighbours": {"K": "6 S (2 at 3.13, 2 at 3.18 and 2 at 3.19 Å)", "Sc": "6 S (2 at 2.60 and 4 at 2.61 Å) [ScS₆ octahedron, angles 85 to 93°]", "Np": "6 S (2 at 2.68 and 4 at 2.69 Å) [NpS₆ octahedron, angles 85 to 95°]", "S1": "2 Sc at 2.61 Å, 1 Np at 2.68 Å and 2 K at 3.19 Å", "S2": "2 Sc at 2.60 and 2.61 Å, 1 Np at 2.69 Å and 2 K at 3.13 and 3.18 Å"}, "shortest_distances_of_other_pairs_Å": {"Sc–Np": 3.83, "Sc–Sc": 3.83, "K–K": 3.83}, "lowest_mixture_of_other_formulas": [{"formula": "KScS2", "space_group": "R-3m", "share_of_atoms": 0.643, "formation_energy_eV_per_atom": -2.056}, {"formula": "Np3S5", "space_group": "Pnma", "share_of_atoms": 0.168, "formation_energy_eV_per_atom": -2.07, "structure_is_from": "the Materials Project"}, {"formula": "KNp2S6", "space_group": "Immm", "share_of_atoms": 0.126, "formation_energy_eV_per_atom": -1.556, "structure_is_by_analogy": true}, {"formula": "KSc3S5", "space_group": "Pnma", "share_of_atoms": 0.063, "formation_energy_eV_per_atom": -2.159, "structure_is_by_analogy": true}], "energy_above_that_mixture_meV_per_atom": 3}, "structure": {"cell": {"a": 6.621, "b": 11.535, "c": 7.713, "beta": 106.64}, "sites": [["K", "4g", 0, 0.1661, 0], ["Sc", "4h", 0, 0.3333, 0.5], ["Np", "2c", 0, 0, 0.5], ["S", "4i", 0.2787, 0, 0.3065], ["S", "8j", 0.2346, 0.1716, 0.6928]], "relaxed_in": "r²SCAN+rVV10", "before_relaxation": {"source": "a calculated one from the Alexandria database", "space_group": "C2/m", "cell": {"a": 6.655, "b": 11.586, "c": 7.843, "beta": 106.62}, "sites": [["K", "4g", 0, 0.1667, 0], ["Sc", "4h", 0, 0.3332, 0.5], ["Np", "2c", 0, 0, 0.5], ["S", "4i", 0.2771, 0, 0.3098], ["S", "8j", 0.2331, 0.1711, 0.6898]]}}, "notes_on_the_results": {"notes": ["Through its 6 S, Sc shares edges with 3 Sc and 3 Np. Through its 6 S, Np shares edges with 6 Sc. That count leaves out K.", "The relaxed crystal is itself among the listed phases, one from Alexandria.", "Its gap is called direct or indirect in the zone of the magnetic cell, which is twice as large as the crystal's primitive cell and folds its bands. r²SCAN puts the filled 5f levels of neptunium too high and the empty ones too low, so the real gap may be much wider than r²SCAN's."]}, "run_times": {"relaxation_and_ground_state": ["The learned potential PET-OMat, first guess at the structure, which DFT may not use (11 atoms): 11 s on 4 vCPUs (AMD EPYC).", "r²SCAN+rVV10 single point, 10 runs: from 23 s (11 atoms, 3×3×3 k-mesh, light settings) to 97 s (11 atoms, 3×3×3 k-mesh, spin-polarised, light settings) on 4 vCPUs, summing to 11 min.", "r²SCAN+rVV10 single point, 6 runs (spin-polarised): from 37 s (22 atoms, 18 k-points, light settings) to 2.9 min (44 atoms, 40 k-points) on 16 vCPUs, summing to 10 min.", "r²SCAN+rVV10 single point, 2 runs (44 atoms, 40 k-points, spin-polarised): 7.3 to 7.4 min each on 32 vCPUs (Intel Xeon).", "r²SCAN+rVV10 relaxation, 2 runs (spin-polarised): 93 s (11 atoms, 40 k-points, 6 steps) and 3.2 min (44 atoms, 12 k-points, 2 steps) on 16 vCPUs (AMD EPYC).", "r²SCAN+rVV10 relaxation (44 atoms, 12 k-points, spin-polarised, 2 steps): 6.5 min on 32 vCPUs (Intel Xeon).", "r²SCAN+rVV10 single point with band energies, 4 runs (22 atoms, spin-polarised): from 91 s (12 k-points, bands at 13 k-points) to 5.0 min (90 k-points, bands at 94 k-points) on 16 vCPUs, summing to 13 min.", "r²SCAN+rVV10+SOC single point with band energies, 2 runs (22 atoms, 12 k-points): 2.5 min (bands at 13 k-points) and 26 min (with a search for the band edges over many further k-points) on 16 vCPUs (AMD EPYC).", "Together these used 27 vCPU-hours."]}}